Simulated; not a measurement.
{"formula": "BaPbF6", "space_group": "R-3", "property": "Seebeck coefficient against doping and temperature", "of": {"carriers": "electrons"}, "method": {"name": "Boltzmann equation at a constant relaxation time, on r²SCAN's bands with spin–orbit coupling", "program": "The DFT code and BoltzTraP2 26.3.1", "known_error": "In our only tests with gaps over 1 eV in r²SCAN, on three oxides and TiCoSb, whose gaps reach 2.2 eV, it fell short of all 14 measured coefficients, typically by a third."}, "notes": ["BoltzTraP2 interpolated the bands from 120 k-points that symmetry leaves distinct, and misses further points near the edges by about 3 meV.", "Each mass is that of one parabolic band with as many electrons and the same conductivity or Seebeck coefficient.", "The values without an axis are for grains of all orientations side by side.", "While one sign of carrier conducts, the coefficient depends on how the relaxation time changes with energy, and not on its length. The second set of values has scattering in proportion to the density of states, which in doped crystals missed measurements by more, nearly always falling short, and sometimes had the wrong sign.", "The highest power factor is sought among the dopings of 10¹⁷ to 10²¹ per cm³ that give the coefficient the carriers' own sign, and leave the Fermi level within 0.5 eV of the gap.", "Doping only moves the Fermi level in the static crystal's bands, which is crude at 10²¹ per cm³. Phonon drag and polarons are left out, and whether the crystal can be so doped or so heated isn't calculated.", "The remaining notes are on the crystal's structure and ground state.", "The gap of a halide in r²SCAN is typically 25 to 35% too narrow, by our tests."], "values": {"net_doping_per_cm3": [1e+18, 1e+19, 1e+20, 1e+21], "seebeck_coefficient_microvolt_per_K": {"300 K": [-467, -272, -106, -26], "600 K": [-559, -362, -177, -51], "900 K": [-614, -416, -226, -74]}, "seebeck_coefficient_with_scattering_by_density_of_states_microvolt_per_K": {"300 K": [-413, -222, -68, 0], "600 K": [-502, -306, -125, -4], "900 K": [-553, -356, -166, -14]}, "seebeck_coefficient_by_axis_microvolt_per_K": {"a": {"300 K": [-466, -272, -105, -26], "600 K": [-558, -362, -176, -50], "900 K": [-613, -416, -224, -73]}, "c": {"300 K": [-467, -273, -106, -27], "600 K": [-560, -363, -178, -53], "900 K": [-616, -418, -227, -76]}}, "conductivity_over_relaxation_time_1e18_per_ohm_m_s": {"300 K": [0.033, 0.33, 3.1, 21], "600 K": [0.03, 0.3, 2.9, 20], "900 K": [0.027, 0.27, 2.6, 18]}, "conductivity_over_relaxation_time_by_axis_1e18_per_ohm_m_s": {"a": {"300 K": [0.032, 0.32, 3.0, 20], "600 K": [0.029, 0.29, 2.8, 19], "900 K": [0.026, 0.26, 2.5, 17]}, "c": {"300 K": [0.035, 0.35, 3.3, 23], "600 K": [0.032, 0.32, 3.1, 22], "900 K": [0.029, 0.29, 2.8, 20]}}, "fermi_level_above_the_conduction_band_bottom_eV": {"300 K": [-0.08, -0.01, 0.09, 0.36], "600 K": [-0.21, -0.09, 0.06, 0.34], "900 K": [-0.37, -0.19, 0.01, 0.32]}, "conductivity_mass_in_electron_masses": {"300 K": [0.85, 0.86, 0.91, 1.3], "600 K": [0.93, 0.94, 0.98, 1.4], "900 K": [1.0, 1.0, 1.1, 1.6]}, "seebeck_mass_in_electron_masses": {"300 K": [0.81, 0.81, 0.83, 0.87], "600 K": [0.83, 0.83, 0.84, 0.87], "900 K": [0.85, 0.85, 0.86, 0.85]}, "highest_power_factor_over_relaxation_time_1e10_W_per_m_K2_s": {"300 K": 3.6, "600 K": 9.3, "900 K": 15}, "doping_at_that_power_factor_per_cm3": {"300 K": 6e+19, "600 K": 2e+20, "900 K": 3e+20}, "seebeck_coefficient_at_that_power_factor_microvolt_per_K": {"300 K": -136, "600 K": -145, "900 K": -154}, "gap_of_these_bands_eV": 4.06}, "structure": {"cell": {"a": 7.449, "c": 7.517}, "sites": [["Ba", "3a", 0, 0, 0], ["Pb", "3b", 0, 0, 0.5], ["F", "18f", 0.059, 0.2379, 0.6768]], "relaxed_in": "r²SCAN", "starting_structure": "a calculated one from the Materials Cloud three-dimensional crystals database, as copied in the data set Massive Atomic Diversity"}, "ground_state": {"method": "r²SCAN", "program": "dft", "energy_above_hull_meV_per_atom": 0, "magnetic_order": "none"}, "notes_on_the_results": {"notes": ["The bands have a gap of 4.06 eV, against a gap of 4.04 eV without spin–orbit coupling.", "Within 0.3 eV of their bottom, the conduction bands have minima at Γ (one valley)."]}, "run_times": {"this_property": ["r²SCAN+SOC single point with band energies, 2 runs (8 atoms, 81 k-points): 12 s (bands at 56 k-points) and 13 s (bands at 101 k-points) on 16 vCPUs (Intel Xeon).", "r²SCAN+SOC single point with band energies (8 atoms, 81 k-points, bands at 3 k-points): 15 s on 4 vCPUs (Intel Xeon).", "BoltzTraP2, band interpolation and Boltzmann transport (8 atoms, 13 bands, 120 irreducible k-points): 6 s on 4 vCPUs (AMD EPYC).", "BoltzTraP2, band interpolation and search for valleys (8 atoms, 13 bands, 120 irreducible k-points): 3 s on 4 vCPUs (AMD EPYC).", "Together these used 8.3 vCPU-minutes."]}}